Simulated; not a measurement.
{"formula": "Cs2As2Te5", "space_group": "P-1", "property": "electric field gradients and quadrupole couplings", "method": {"name": "r²SCAN+rVV10", "program": "dft", "known_error": "In our tests on 74 crystals, 83 quadrupole couplings of various elements lay typically 10% from the measured ones, and within 25% four times in five, though small ones can be far off."}, "notes": ["The gradients are for atoms at rest. Vzz is the tensor's principal value of largest size. A coupling is the size of eQVzz/h, for the isotope's tabulated quadrupole moment Q (Stone, IAEA, INDC(NDS)-0833, 2021). A site's number counts its element's sites in the structure's order.", "Spin–orbit coupling is left out, which can move the gradients at and beside Te. In our tests it moved some heavy elements' by next to nothing, and Bi's in Bi₂Se₃ by over half."], "caution": "Some of these results are doubtful; see the notes after them.", "values": {"sites": {"Cs": {"Vzz_1e21_V_per_m2": 6.51, "asymmetry": 0.36, "isotope": "133Cs", "quadrupole_coupling_size_MHz": 0.54, "highest_NQR_line_MHz": 0.114}, "As": {"Vzz_1e21_V_per_m2": -10.6, "asymmetry": 0.74, "Vzz_axis": "at 49° to its shortest bond (to Te)", "isotope": "75As", "quadrupole_coupling_size_MHz": 79.6, "highest_NQR_line_MHz": 43.3}, "Te1": {"Vzz_1e21_V_per_m2": 59.7, "asymmetry": 0.25}, "Te2": {"Vzz_1e21_V_per_m2": -77.9, "asymmetry": 0.34}, "Te3": {"Vzz_1e21_V_per_m2": -49.9, "asymmetry": 0.88}}}, "structure": {"cell": {"a": 6.649, "b": 7.707, "c": 8.077, "alpha": 71.96, "beta": 63.33, "gamma": 83.86}, "sites": [["Cs", "2i", 0.3784, 0.1443, 0.2384], ["As", "2i", 0.1208, 0.3243, 0.6672], ["Te", "1a", 0, 0, 0], ["Te", "2i", 0.1199, 0.5956, 0.8003], ["Te", "2i", 0.2853, 0.6386, 0.3144]], "relaxed_in": "r²SCAN+rVV10", "starting_structure": "a calculated one from the Alexandria database"}, "ground_state": {"method": "r²SCAN+rVV10", "program": "dft", "energy_above_hull_meV_per_atom": 93, "magnetic_order": "none"}, "notes_on_the_results": {"notes": ["By Löwdin's projections, As's p orbital along the axis of Vzz holds 1.12 electrons, and the two across it 0.99 each on average. These counts move charge from anions to cations, so they compare only between sites with like neighbours, and to about 0.03 electron. In our tests an imbalance of under 0.2 electron followed the gradient poorly.", "Where the asymmetry is near 1, Vzz's sign and axis say little.", "The remaining notes are on the crystal's structure and ground state.", "In r²SCAN+rVV10, a gap as narrow as this crystal's is often half the real one, or less."]}, "run_times": {"this_property": ["r²SCAN+rVV10 single point with electric field gradients (9 atoms, 120 k-points): 18 s on 16 vCPUs (Intel Xeon).", "r²SCAN+rVV10 single point (9 atoms, 120 k-points): 22 s on 16 vCPUs (Intel Xeon).", "Together these used 11 vCPU-minutes."]}}